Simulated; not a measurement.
{"formula": "Rb2SiF6", "space_group": "Fm-3m", "property": "orbital make-up of the electronic states", "method": {"name": "r²SCAN, with Löwdin's projections of the states", "program": "our DFT code", "known_error": "In our tests on 61 crystals, our DFT code and VASP agreed within 0.05 eV on a centre and 1 point on a share nine times in ten, but another choice of orbitals often changes a share by 10 to 60% of itself, and typically moves a centre by 0.1 eV, or by 0.3 for an early metal's d and 0.7 for a metal's p."}, "notes": ["Our DFT code projects the states on free atoms' orbitals, made orthogonal by Löwdin's method, and our own script averages over energy, so counts and shares are approximate.", "A shell's centre is the mean energy of the middle 80% of its filled states, over all its element's atoms, and its marks are the means around their 10% and 90% points. Its count includes its share of the bonds, so a formally empty shell has one too.", "What a shell has below the lowest energy that is counted, as in the 2s bands of N, O and F, is left out, so its count can be short.", "Energies are from the valence-band top, and states are counted down to −12 eV, or −17 for Rb 4p. A shell may have gaps between its marks, so its centre is a mean and needn't be a level. Weight in a distant band can pull a mark far out, and the centre too.", "The shares of the highest filled and the lowest empty state are means over any states that are degenerate with them. Those within 0.3 eV can differ, since a flatter band nearby can outweigh that state.", "These states are calculated without spin–orbit coupling, which would split Rb 4p.", "The remaining notes are on the crystal's structure and ground state.", "The gap of a halide in r²SCAN is typically 25 to 35% too narrow, by our tests."], "caution": "Some of these results are doubtful; see the notes after them.", "values": {"filled_shells": {"Rb 4p": {"electrons_per_atom": 6.0, "centre_eV": -6.43, "lower_mark_eV": -6.6, "upper_mark_eV": -6.0}, "Si 3p": {"electrons_per_atom": 0.6, "centre_eV": -3.67, "lower_mark_eV": -4.5, "upper_mark_eV": -3.5}, "F 2p": {"electrons_per_atom": 5.7, "centre_eV": -1.6, "lower_mark_eV": -4.1, "upper_mark_eV": -0.1}}, "shares_within_0.3_eV_of_the_valence_band_top_percent": {"F 2p": 99, "the rest": 1}, "shares_within_0.3_eV_of_the_conduction_band_bottom_percent": {"F 2p": 2, "the rest": 98}, "shares_of_the_highest_filled_state_percent": {"F 2p": 100}, "shares_of_the_lowest_empty_state_percent": {"F 2p": 1, "the rest": 99}}, "structure": {"cell": {"a": 8.406}, "sites": [["Rb", "8c", 0.25, 0.25, 0.25], ["Si", "4a", 0, 0, 0], ["F", "24e", 0.202, 0, 0]], "relaxed_in": "r²SCAN", "starting_structure": "a calculated one from the Materials Project"}, "ground_state": {"method": "r²SCAN", "program": "our DFT code", "energy_above_hull_meV_per_atom": 0, "magnetic_order": "none"}, "notes_on_the_results": {"notes": ["The highest energy at which Rb 4p holds most of the states is −6.18 eV, and the next band begins 0.30 eV above that.", "The rest of the states lies in shells that aren't named, such as most elements' outer s, or in no orbital, as between the atoms. At the conduction-band bottom it is so large that the named shells are a poor description. Most metals' empty p shells aren't projected on, so their neighbours' counts and shares take in part of that weight."]}, "run_times": {"this_property": ["Our DFT code, r²SCAN single point with density of states (9 atoms, 5×5×5 k-mesh, 12×12×12 k-mesh for the density of states): 5 s on 16 vCPUs (AMD EPYC)."]}}